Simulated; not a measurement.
{"formula": "V3PtC", "space_group": "Pm-3m", "property": "optical response and colour of a metal", "method": {"name": "r²SCAN", "program": "dft", "known_error": "In our tests on 21 metals, its reflectance near 633 nm missed the measured one by 4 percentage points in the median, but by 19 to 28 in copper, TiN and AuAl₂, and in an earlier test by 38 in VN."}, "notes": ["The spectrum is that of independent particles, without local fields or spin–orbit coupling. The free electrons' damping isn't calculated, but taken as 0.1 eV. The transitions between bands are smeared by 0.1 eV, and their lifetimes, which would smooth peaks and dips, are left out.", "A reflectance is a flat surface's at normal incidence, and the colour is that of its mirror reflection in daylight. They and ε are means over polarisations. The film is free-standing and has that mean ε, and the sunlight is AM1.5G. The sphere is far smaller than the wavelength, and a value for a range is a mean over photon energy. The dip is the lowest clear local minimum from 390 to 750 nm, and its place is only rough.", "These are the figures of the magnetic order that is given, and can change much with that order. The plasma energy and colour can be far off if the moments are false. Its magnetic order, with its orbitals, has less symmetry than the structure, and so adds to any difference between polarisations. Domains, or warmth, would average that part out.", "The lowest plasmon is taken as the first energy at which ε₁ rises through zero with an ε₂ under 2, or under 5 if that zero is sharp. The strongest peak of energy loss can lie far higher. Over 8 eV ε₁ often grazes zero, so the plasmon can be many eV wide, and another zero could have counted. Its energy hasn't been tested against measurement.", "The remaining notes are on the crystal's structure and ground state.", "r²SCAN can give a metal moments that are too large, or that the real one lacks, and can choose the wrong order."], "caution": "The crystal's structure or ground state is in some doubt; see the notes after the results.", "values": {"unscreened_plasma_energy_of_free_electrons_eV": 2.88, "polarisation_of_plasmon_and_onset": "in the direction in which the crystal conducts best", "lowest_plasmon_eV": 11.08, "interband_onset_eV": null, "reflectance_percent": {"450 nm": 56, "550 nm": 52, "633 nm": 58, "650 nm": 59}, "permittivity_at_633_nm": {"ε1": -0.04, "ε2": 26}, "dip_in_reflectance": {"wavelength_nm": 510, "reflectance_percent": 50}, "interband_ε2": {"0.5 eV": 46, "0.75 eV": 47, "1 eV": 41, "1.25 eV": 40, "1.5 eV": 34, "2 eV": 25, "3 eV": 21, "5 eV": 10}, "plasmonic_quality_−ε1/ε2_at_633_nm": 0.0, "colour_CIELAB": {"L*": 78, "a*": 5, "b*": -2, "C*": 6}, "sunlight_absorbed_by_an_opaque_piece_percent": 42, "daylight_through_a_10_nm_film_percent": 20, "width_of_hyperbolic_range_eV": null, "absorption_of_a_small_sphere_in_water_um2_per_um3": {"400 to 700 nm": 11, "700 to 1350 nm": 3.6}, "mean_interband_ε2_from_800_to_2500_nm": 42}, "structure": {"cell": {"a": 3.963}, "sites": [["V", "3c", 0, 0.5, 0.5], ["Pt", "1a", 0, 0, 0], ["C", "1b", 0.5, 0.5, 0.5]], "relaxed_in": "r²SCAN", "starting_structure": "a calculated one from the Alexandria database"}, "ground_state": {"method": "r²SCAN", "program": "dft", "energy_above_hull_meV_per_atom": 70, "magnetic_order": "antiferromagnetic"}, "notes_on_the_results": {"notes": ["The free electrons' plasma energy is 2.88 eV (3.1 along a, 3.1 along b and 2.3 along c). The plasmon is given for light polarised in the direction in which the crystal conducts best. That polarisation's ε₁ first rises through zero at 0.42 eV, but with an ε₂ of 57 that is too damped to count as a plasmon. The lowest zero that is sharp, or has little loss, is the plasmon at 11.08 eV.", "For light polarised in the direction in which the crystal conducts best, the ε₂ of the transitions between bands is already over 1 at 0.3 eV, the lowest energy that is looked at, so no onset is given. A clear window, in which it stays under 1 just above the plasmon, is looked for only where the plasmon lies under 5 eV.", "At 633 nm, by axis, ε is −4.8 + 28i along c, 2.3 + 25i along b and 2.3 + 25i along a. Depending on the polarisation, the reflectance runs from 56 to 62%, a contrast of 6 points.", "The absorption of a small sphere of it in water has no strong, clear peak between 0.5 and 5 eV, but rises to 48 μm² per μm³ by 5 eV. The sphere's plasmon needs ε₁ near −3.5 and a small ε₂.", "From 1.80 eV to 2.20 eV, ε₁ is negative for one polarisation and positive for another, and that is the widest of several such stretches. But to count as hyperbolic it has to be larger in size than ε₂ in both, and no such range is 0.05 eV wide. Within that stretch it comes nearest at 1.87 eV, where ε is −4.2 + 35i along c and 3.1 + 27i along b.", "The order of its spins splits polarisations that the structure makes alike, so its contrast between polarisations and any hyperbolic range may owe something to that order, and aren't given as values.", "The remaining notes are on the crystal's structure and ground state.", "In its magnetic order, a distortion shifts atoms by up to 0.02 Å, which is averaged out in the structure that is given."]}, "run_times": {"this_property": ["r²SCAN single point with independent-particle optics (10 atoms, 1,024 k-points, 143 bands, k·p interpolation between the k-points, spin-polarised): 2.2 min on 16 vCPUs (AMD EPYC)."]}}